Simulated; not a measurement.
{"formula": "C12H12Cl4N2Pt", "space_group": "P-1", "property": "electric field gradients and quadrupole couplings", "method": {"name": "r²SCAN+rVV10", "program": "dft", "known_error": "In our tests on 74 crystals, 83 quadrupole couplings of various elements lay typically 10% from the measured ones, and within 25% four times in five, though small ones can be far off."}, "notes": ["The gradients are for atoms at rest. Vzz is the tensor's principal value of largest size. A coupling is the size of eQVzz/h, for the isotope's tabulated quadrupole moment Q (Stone, IAEA, INDC(NDS)-0833, 2021). A site's number counts its element's sites in the structure's order.", "Spin–orbit coupling is left out, which can move the gradients at and beside Pt. In our tests it moved some heavy elements' by next to nothing, and Bi's in Bi₂Se₃ by over half.", "Our tests had no ²H, and no ¹⁴N in a molecule. Where water or a CH₃, NH₃ or NH₄ group turns, a measured coupling is an average, and can be far smaller.", "The remaining notes are on the crystal's structure and ground state.", "With spin–orbit coupling a gap in r²SCAN+rVV10 is usually too narrow, so it needn't be nearer the real one than the gap without."], "caution": "The crystal's structure or ground state is in some doubt; see the notes after the results.", "values": {"sites": {"N": {"Vzz_1e21_V_per_m2": 1.88, "asymmetry": 0.4, "isotope": "14N", "quadrupole_coupling_size_MHz": 0.929, "highest_NQR_line_MHz": 0.79}, "H1": {"Vzz_1e21_V_per_m2": 2.79, "asymmetry": 0.07, "isotope": "2H", "quadrupole_coupling_size_MHz": 0.193, "highest_NQR_line_MHz": 0.148}, "H2": {"Vzz_1e21_V_per_m2": 2.82, "asymmetry": 0.07, "isotope": "2H", "quadrupole_coupling_size_MHz": 0.195, "highest_NQR_line_MHz": 0.149}, "H3": {"Vzz_1e21_V_per_m2": 2.73, "asymmetry": 0.08, "isotope": "2H", "quadrupole_coupling_size_MHz": 0.189, "highest_NQR_line_MHz": 0.146}, "H4": {"Vzz_1e21_V_per_m2": 2.81, "asymmetry": 0.07, "isotope": "2H", "quadrupole_coupling_size_MHz": 0.194, "highest_NQR_line_MHz": 0.149}, "H5": {"Vzz_1e21_V_per_m2": 2.83, "asymmetry": 0.12, "isotope": "2H", "quadrupole_coupling_size_MHz": 0.196, "highest_NQR_line_MHz": 0.153}, "H6": {"Vzz_1e21_V_per_m2": 2.76, "asymmetry": 0.08, "isotope": "2H", "quadrupole_coupling_size_MHz": 0.191, "highest_NQR_line_MHz": 0.147}, "Pt": {"Vzz_1e21_V_per_m2": null}, "C1": {"Vzz_1e21_V_per_m2": 3.13, "asymmetry": 0.16}, "C2": {"Vzz_1e21_V_per_m2": 2.99, "asymmetry": 0.19}, "C3": {"Vzz_1e21_V_per_m2": -3.42, "asymmetry": 0.74}, "C4": {"Vzz_1e21_V_per_m2": 3.79, "asymmetry": 0.15}, "C5": {"Vzz_1e21_V_per_m2": -3.5, "asymmetry": 0.79}, "C6": {"Vzz_1e21_V_per_m2": 3.15, "asymmetry": 0.44}, "Cl1": {"Vzz_1e21_V_per_m2": 19.7, "asymmetry": 0.1, "Vzz_axis": "towards a neighbouring Pt", "isotope": "35Cl", "quadrupole_coupling_size_MHz": 38.8, "highest_NQR_line_MHz": 19.4}, "Cl2": {"Vzz_1e21_V_per_m2": 19.1, "asymmetry": 0.02, "Vzz_axis": "towards a neighbouring Pt", "isotope": "35Cl", "quadrupole_coupling_size_MHz": 37.6, "highest_NQR_line_MHz": 18.8}}}, "structure": {"cell": {"a": 6.77, "b": 7.532, "c": 7.793, "alpha": 97.24, "beta": 110.62, "gamma": 104.28}, "sites": [["N", "2i", 0.2638, 0.7645, 0.7551], ["H", "2i", 0.0839, 0.5786, 0.1656], ["H", "2i", 0.2077, 0.2454, 0.5811], ["H", "2i", 0.1996, 0.9134, 0.5476], ["H", "2i", 0.3202, 0.6054, 0.953], ["H", "2i", 0.4314, 0.8352, 0.8041], ["H", "2i", 0.4531, 0.6419, 0.377], ["Pt", "1a", 0, 0, 0], ["C", "2i", 0.0293, 0.4654, 0.2277], ["C", "2i", 0.1004, 0.2812, 0.4598], ["C", "2i", 0.1242, 0.8091, 0.6087], ["C", "2i", 0.1827, 0.421, 0.377], ["C", "2i", 0.1934, 0.6317, 0.8381], ["C", "2i", 0.4167, 0.5225, 0.4385], ["Cl", "2i", 0.2535, 0.2172, 0.9344], ["Cl", "2i", 0.2913, 0.9617, 0.2443]], "relaxed_in": "r²SCAN+rVV10", "starting_structure": "a measured one from the Crystallography Open Database"}, "ground_state": {"method": "r²SCAN+rVV10", "program": "dft", "energy_above_hull_meV_per_atom": 188, "magnetic_order": "none"}, "notes_on_the_results": {"notes": ["In 10²¹ V/m², Vzz comes out as −16.3 (asymmetry 0.15) at Pt. That isn't given as a value, since it's what is left of large parts that cancel, on which our codes have disagreed.", "By Löwdin's projections, Cl1's p orbital along the axis of Vzz holds 1.62 electrons, and the two across it 1.96 each on average; Cl2's p orbital along the axis of Vzz holds 1.63 electrons, and the two across it 1.94 each on average. These counts move charge from anions to cations, so they compare only between sites with like neighbours, and to about 0.03 electron. In our tests such counts followed large changes of a gradient, but not always those of about 10%.", "The remaining notes are on the crystal's structure and ground state.", "In our tests on crystals of molecules, so narrow a gap in r²SCAN+rVV10 was typically 25 to 40% narrower than HSE06's."]}, "run_times": {"this_property": ["r²SCAN+rVV10 single point with electric field gradients (31 atoms, 120 k-points): 14 s on 16 vCPUs (AMD EPYC).", "r²SCAN+rVV10 single point (31 atoms, 120 k-points): 16 s on 16 vCPUs (AMD EPYC).", "Together these used 8.0 vCPU-minutes."]}}